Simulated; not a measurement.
{"formula": "V4Ni5", "space_group": "I4/mmm", "property": "Bader charges", "method": {"name": "r²SCAN, with Bader's analysis of the density", "program": "our DFT code", "known_error": "In our tests on over 100 crystals, our DFT code's and VASP's mean charges of an element differed by 0.01 e in the median, and by about 0.3 e at most, in perchlorates, where our DFT code's match a calculation with all the electrons."}, "notes": ["Sites are numbered by element in the order of the structure's list, and are given only where an element's atoms differ by 0.05 e or more.", "A Bader charge is not an oxidation state: in a salt it's usually smaller, and in an alloy it also counts how the atoms share the space.", "Our own script averages the atoms' charges, and gives any maximum of the density on a bond between two like atoms of a non-metal or metalloid to those atoms.", "Electrons between the atoms, as in an electride, count as an atom's unless the density has a maximum there.", "The remaining notes are on the crystal's structure and ground state.", "r²SCAN can give a metal moments that are too large, or that the real one lacks, and can choose the wrong order."], "values": {"mean_charges_e": {"V": 0.7, "Ni": -0.56}, "charges_of_unlike_sites_e": {"Ni1": -0.36, "Ni2": -0.61}, "mean_basin_volumes_Å3": {"V": 10.6, "Ni": 12.4}}, "structure": {"cell": {"a": 7.854, "c": 3.386}, "sites": [["V", "8i", 0.3254, 0, 0], ["Ni", "2a", 0, 0, 0], ["Ni", "8h", 0.3365, 0.3365, 0]], "relaxed_in": "r²SCAN", "starting_structure": "a calculated one from the Alexandria database"}, "ground_state": {"method": "r²SCAN", "program": "our DFT code", "energy_above_hull_meV_per_atom": 85, "magnetic_order": "antiferromagnetic"}, "run_times": {"this_property": ["Our DFT code, r²SCAN single point with Bader charges (9 atoms, 900 k-points, spin-polarised): 2.6 min on 16 vCPUs (Intel Xeon)."]}}